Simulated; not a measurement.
{"fragment": "NH2", "formula": "H2N", "covered_by": "C6H6*, 2 in the cell, or 1.1 a nm²", "abbreviations": {"C6H6": "benzene, C6H6"}, "face": "Mo(110)", "about": "Part of a network of reactions for the thermal atomic layer deposition of Mo on itself. The slab was cut from the crystal at rev-vdW-DF2's lattice (a = 3.149 Å), and is 6.7 Å thick, with its lowest 50% of atoms held. In rev-vdW-DF2's tests of this slab with Cl, CO and an adatom, a finer k-mesh than the energies' moved an energy of adsorption by up to 0.03 eV (1.5%), a wider cell (where the site was the same) by 0.02 eV (0.8%), and more held layers by 0.02 eV (0.9%), where the percentages are of those energies' mean size. ", "method": "Plane-wave PAW DFT in our DFT code. rev-vdW-DF2 made the structures and vibrations, from starts that learned potentials proposed, and r²SCAN+rVV10, optB88-vdW and RPBE are single points on those structures. optB88-vdW is close kin to rev-vdW-DF2, so their agreement shows little. RPBE has no dispersion, so it binds large fragments too weakly, to the slab and to each other. A star marks what is adsorbed. Energies are electronic, with no zero-point energy unless they say so. PET-MAD ran with D3 dispersion. The slab is Mo100, with its lowest 50 atoms held, in a cell of 1.75 nm² by 22.5 Å, with a dipole correction. Its k-mesh is 2×2 shifted for structures and 3×3 for energies, which are extrapolated from a Gaussian smearing of 0.2 eV. Each energy had a search for lower electronic states. rev-vdW-DF2's also tested for a magnet, and the other methods have spin only where it found one. In a bond or a structure the slab's atoms are marked (s) and the layer's (l), and z is from the slab's highest atom under the layer alone. Atoms count as bonded within 1.22 times the sum of their covalent radii plus 0.1 Å, and hollows of different stacking aren't told apart. Wavenumbers are with the slab held still, so by the reduced mass the stretch of a bond to one of its atoms is too low, by up to about half where that atom is much the lighter. The layer is held still too, so the stretch of a heavy atom's bond to one of its light atoms can be several times too low. The layer's copies are spectators, and whatever the equation names is added to them. Every structure has that same count, which stay whole on the slab but are arranged anew, and its energy is taken against the layer alone, as its own search arranged it, which needn't be the lowest way. What is added can squeeze the spectators into the rest of a small cell, which can cost more than on a wide face at this coverage. Only a metal atom that is added, bare or in a complex, may bond to spectators, and not if one of its ligands is their like. Any other bond to one counts as another species, and so as another step. Whether such a layer would form, or last at a process's temperature, isn't tested here.", "the_layer_alone_in_rev-vdW-DF2": {"copies_by_their_bonds": {"C to 1 Mo (×3); C to 2 Mo (×2); C to 3 Mo": 2}}, "known_errors": ["Against 9 binding energies of H, O and small molecules on Ru, Rh and Ir, derived from measurements, the mean absolute error was 0.33 eV (29% of the mean size) in rev-vdW-DF2, 0.49 (43%) in r²SCAN+rVV10, 0.33 (29%) in optB88-vdW and 0.29 (25%) in RPBE. In rev-vdW-DF2, all of them were too strong. RPBE's error is mostly that of NH₃ and two alkanes, which it binds too weakly or not at all. In rev-vdW-DF2, 7 differences between them of over 0.2 eV (0.61 on average) were 25% off, and 100% had the right sign. So rev-vdW-DF2 missed our pass mark (0.2 eV and 25%, with differences under 50% off and 85% right in sign). Trends between faces are barely tested. No measured case had a halogen, a precursor or a large ligand, or was on Mo or a compound.", "That check is of clean faces. Among spectators only two values were checked, water's binding among O on Ru and CO's barrier to burning among O on Rh (with 0.44 of a layer, against the measured 0.5), and the mean absolute error was 0.18 eV (20% of the mean size) in rev-vdW-DF2, 0.33 (37%) in r²SCAN+rVV10, 0.18 (21%) in optB88-vdW and 0.27 (30%) in RPBE. These are too few for a pass.", "A lower arrangement may exist. A fragment that is no step's reactant has seldom had such a start.", "Of 161 random states and tops on covered faces, a search twice as long from another seed found one lower by over 0.1 eV for 29 (18%), by 1.12 eV at most, and only a higher one for 25. It found one for 1 of the 2 that had none.", "In 14 random cases with no spin in the narrower cells, VASP's r²SCAN+rVV10 gave the saddles' heights over their two ends within 0.008 eV of this program's on average (1.0% of their mean size), and 0.04 eV at worst."], "search": "The learned potential PET-MAD relaxed 69 starts, and then 32 changes to the lowest. Some were set aside, as it bonded to a spectator (4 starts); a spectator broke up (2 starts). Another learned potential relaxed the lowest again. DFT relaxed 4 of the proposed structures.", "reaction": "NH3(g) → NH2* + 0.5 H2(g)", "its_energy_eV": {"covered": {"rev-vdW-DF2": -1.18, "r²SCAN+rVV10": -1.23, "optB88-vdW": -1.2, "RPBE": -0.66, "range": "0.57 eV, 53% of their mean size (0.05 eV without RPBE)", "signs": "agree"}, "clean": {"rev-vdW-DF2": -1.24, "r²SCAN+rVV10": -1.3, "optB88-vdW": -1.27, "RPBE": -0.73}}, "rise_from_the_clean_face_eV": {"rev-vdW-DF2": 0.07, "r²SCAN+rVV10": 0.07, "optB88-vdW": 0.07, "RPBE": 0.08, "range": "0.01 eV, of values near zero (0.00 eV without RPBE)", "signs": "agree"}, "in_rev-vdW-DF2": {"bonded": "N to 2 Mo", "bonded_on_the_clean_face": "N to 2 Mo", "bonds_to_the_slab_Å": {"N1–Mo(s)": [2.18, 2.18]}, "own_bonds_Å": {"N1–H2": 1.02, "N1–H3": 1.02}, "bader_charge_e": -0.53, "bader_charges_e": {"N1": -1.21, "H2": 0.34, "H3": 0.34}, "work_function_eV": {"the_layer_alone": 4.02, "with_it": 3.87}, "wavenumbers_cm-1": "151 290 463 601 632 663 1479 3313 3396", "to_the_nearest_spectators_Å": ["N1–H(l) 3.32", "H2–H(l) 3.47"], "structure_Å": "N1 0.00 0.00 1.66; H2 -0.07 0.83 2.26; H3 0.03 -0.83 2.26; Mo(s) -1.37 0.05 -0.03; Mo(s) 1.33 -0.04 -0.06; H(l) 3.19 -0.04 2.59; H(l) -2.06 3.66 2.47"}, "notes": ["Some of the clean face's values are from a cell of another width."], "run_times": ["a search for a fragment's layers with the learned potential PET-MAD (172 atoms): 2,164 s on 16 vCPUs (Intel Xeon).", "anneals by molecular dynamics, and relaxations with a learned potential, and not DFT (124 atoms): 101 s on one shared H100.", "relaxations with a learned potential, and not DFT, 2 runs (124 to 127 atoms): 2 s each on one shared H100.", "rev-vdW-DF2 relaxation of a slab in our DFT code, 8 runs (124 to 127 atoms): 195 to 429 s each on 16 vCPUs (AMD EPYC, Intel Xeon).", "rev-vdW-DF2 single point on a slab in our DFT code, with a search for lower electronic states, 4 runs (124 to 127 atoms): 50 to 705 s each on 16 vCPUs (AMD EPYC).", "a search for a fragment's poses with the learned potential PET-MAD (103 atoms): 84 s on 16 vCPUs (AMD EPYC).", "a search for a fragment's poses among spectators with the learned potential PET-MAD (127 atoms): 367 s on 16 vCPUs (AMD EPYC).", "r²SCAN+rVV10 single point on a slab in our DFT code, with a search for lower electronic states, 2 runs (124 to 127 atoms): 236 to 347 s each on 16 vCPUs (AMD EPYC).", "optB88-vdW single point on a slab in our DFT code, with a search for lower electronic states, 2 runs (124 to 127 atoms): 100 to 114 s each on 16 vCPUs (AMD EPYC).", "RPBE single point on a slab in our DFT code, with a search for lower electronic states, 2 runs (124 to 127 atoms): 72 to 89 s each on 16 vCPUs (AMD EPYC).", "rev-vdW-DF2 force constants of an adsorbate by finite differences in our DFT code (127 atoms): 945 s on 16 vCPUs (AMD EPYC)."]}